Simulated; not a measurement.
{"material": "amorphous Si₆₈Ca₂₀B₁₂ oxynitride with 8% N", "nominal_atomic_percent": {"B": 4.49, "Ca": 7.48, "N": 5.01, "O": 57.58, "Si": 25.44}, "how_its_cells_were_made": "The learned potential PET-MAD-S 1.6 cooled 6 melts of about 101 atoms (starting temperature 4100 to 4500 K) at 110 to 120 K/ps, with its pressure corrected to DFT's, to 45% of their starting temperature, and then to 300 K in a few ps. VASP, in r²SCAN+rVV10 without spin, then relaxed each glass's atoms and volume at 0 K. Springs kept the hot anions from pairing. So fast a quench leaves more disorder than a real glass has, and the composition may really crystallise or unmix.", "cell": "Number 1 of 6. One cell's values scatter about the glass's.", "atoms_in_the_cell": {"B": 5, "Ca": 7, "N": 5, "O": 57, "Si": 25}, "structure": {"method": "A learned potential's quench, last relaxed in r²SCAN+rVV10 by our DFT code.", "cubic_cell_side_angstrom": 11.128, "positions_angstrom": {"B": [[5.82, 8.37, 10.45], [7.37, 4.67, 6.76], [8.21, 8.74, 9.92], [1.63, 0.98, 0.69], [1.43, 7.7, 6.64]], "Ca": [[7.31, 1.37, 7.43], [0.25, 8.55, 9.6], [1.0, 5.55, 10.9], [9.69, 7.33, 7.19], [5.54, 2.13, 11.05], [7.74, 1.82, 3.35], [8.4, 9.72, 4.12]], "N": [[4.79, 9.72, 5.46], [5.35, 2.61, 2.32], [2.85, 3.88, 10.11], [4.53, 9.02, 10.51], [0.54, 1.13, 1.67]], "O": [[4.48, 3.56, 4.43], [5.48, 4.75, 10.31], [0.44, 3.25, 9.08], [6.61, 5.62, 7.42], [2.63, 5.66, 4.08], [4.4, 0.98, 4.46], [9.11, 8.8, 8.92], [9.41, 0.83, 0.09], [9.32, 3.22, 4.61], [10.65, 9.9, 0.94], [9.29, 4.28, 8.42], [4.08, 7.79, 3.73], [4.99, 0.95, 7.0], [2.55, 2.19, 3.14], [1.89, 10.75, 3.41], [10.65, 2.62, 6.71], [5.93, 7.18, 0.02], [6.58, 8.86, 3.54], [7.86, 2.92, 10.79], [4.95, 2.88, 8.75], [2.82, 0.35, 1.08], [9.48, 8.18, 2.57], [4.25, 0.56, 9.56], [4.84, 5.97, 5.51], [9.33, 1.74, 8.77], [7.21, 3.37, 6.76], [7.33, 5.04, 0.99], [2.4, 7.13, 10.51], [2.27, 9.74, 10.09], [3.69, 9.9, 7.89], [2.54, 8.87, 1.45], [4.42, 10.13, 2.72], [7.89, 5.99, 9.79], [10.57, 6.33, 9.16], [7.05, 4.09, 3.91], [2.7, 8.07, 6.23], [9.21, 0.21, 2.71], [5.01, 7.73, 7.39], [0.32, 1.62, 4.42], [0.98, 6.45, 6.15], [0.58, 4.26, 4.85], [1.55, 1.47, 10.56], [0.62, 8.39, 7.42], [7.08, 0.83, 9.69], [5.04, 5.53, 2.9], [2.56, 1.92, 8.13], [0.3, 6.66, 3.64], [8.55, 8.58, 0.14], [9.5, 7.94, 5.07], [6.91, 0.41, 5.3], [10.94, 7.37, 0.47], [6.83, 8.87, 9.7], [4.09, 5.34, 8.05], [9.07, 5.74, 3.49], [8.94, 3.13, 2.05], [8.36, 5.3, 5.94], [9.77, 4.66, 11.06]], "Si": [[10.84, 2.94, 5.14], [5.56, 4.04, 3.26], [4.14, 6.23, 4.08], [1.9, 2.65, 9.5], [8.43, 1.5, 10.16], [9.39, 5.39, 9.63], [6.64, 5.78, 10.83], [9.88, 7.13, 3.74], [2.91, 10.26, 2.21], [1.16, 5.76, 4.69], [5.06, 9.08, 3.82], [4.03, 8.84, 6.71], [3.75, 10.13, 9.47], [4.14, 1.56, 8.24], [5.31, 0.21, 5.53], [9.92, 8.43, 1.01], [4.24, 4.33, 9.3], [5.13, 6.15, 7.08], [10.24, 2.99, 8.22], [10.17, 0.28, 1.42], [1.3, 1.15, 3.22], [8.54, 3.94, 0.8], [2.96, 8.49, 11.06], [4.13, 2.24, 3.52], [8.47, 4.62, 4.46]]}}, "density": {"method": "The volume that VASP's r²SCAN+rVV10 gave after the learned potential's quench.", "known_error": "It was 4% from the measured density (root mean square) in 45 oxide glasses and dense films.", "g_per_cm3": 2.43}, "thermal_conductivity": {"method": "Calculated by the harmonic theory of Allen and Feldman, in r²SCAN+rVV10 without spin, by our plane-wave PAW DFT code. That relaxed the cell's atoms again at its volume, to 0.003 eV/Å, and found its force constants by perturbation theory, at 500 eV and Γ. They were interpolated to 4×4×4 wavevectors, with the long-ranged forces of the Born charges. A mode's diffusivity sums its couplings to the others by the heat flux, and we gave that sum's delta function a Gaussian's standard deviation of 1.5 meV, which is four spacings of the lower half of the modes. The modes have Bose–Einstein statistics, and the structure is frozen at every temperature. Anharmonicity, the long free paths of sound waves, any electrons' heat and a film's interfaces are left out.", "known_error": "It usually reads low, and it failed its check on films. For about 55 bulk oxide glasses at room temperature, it gave a median 0.8 of the measured value, and 0.65 to 1.1 for eight in ten. About a quarter of those were measured as diffusivities, which we multiplied by our own heat capacities. For 19 oxide and nitride films the median was 0.8 too, but that range was 0.5 to 1.6, and it predicted the changes between one laboratory's films no better than assuming none. In–Zn and In–Ga–Zn oxides read 0.45 to 0.75, and no oxide of Hf or Zr could be checked. Other temperatures are nearly unchecked, and the cold values can be much lower still, as Si₃N₄'s was at 100 K.", "at_300_k_w_per_m_k": 0.793, "along_x_y_and_z_at_300_k_w_per_m_k": [0.818, 0.823, 0.737], "by_temperature_w_per_m_k": {"100 K": 0.398, "150 K": 0.552, "200 K": 0.659, "250 K": 0.735, "300 K": 0.793, "400 K": 0.872, "500 K": 0.922, "600 K": 0.954}}, "dielectric_response": {"method": "Perturbation theory in r²SCAN+rVV10 by our DFT code, on a shifted 2×2×2 mesh, with the ions' part from the harmonic modes at Γ. One soft mode can dominate that part in a cell.", "known_error": "These weren't themselves checked against measurements. In 356 oxide cells both constants were a median 2% above those of a method in VASP, whose static constant erred by about 25% against measured oxides. That one was 1.6 to 1.8 times too high for five of nine films with much La or Zr, and only 0.4 to 0.6 of the four highest measured constants, those of Nb₂O₅, SrTa₂O₆, LaLuO₃ and a bismuth borate.", "electronic_dielectric_constant": 2.43, "static_dielectric_constant": 5.43, "mean_born_charges_e": {"B": 2.18, "Ca": 2.32, "N": -1.95, "O": -1.69, "Si": 3.16}}, "run_times": ["r²SCAN+rVV10 relaxation, perturbation theory with a field and Allen–Feldman sums in our DFT code (99 atoms): 417 s on 16 vCPUs (AMD EPYC)."]}